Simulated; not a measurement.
{"formula": "V4SnGeC2", "space_group": "P-6m2", "property": "Bader charges", "method": {"name": "r²SCAN, with Bader's analysis of the density", "program": "our DFT code", "known_error": "In our tests on over 100 crystals, our DFT code's and VASP's mean charges of an element differed by 0.01 e in the median, and by about 0.3 e at most, in perchlorates, where our DFT code's match a calculation with all the electrons."}, "notes": ["Sites are numbered by element in the order of the structure's list, and are given only where an element's atoms differ by 0.05 e or more.", "A Bader charge is not an oxidation state: in a salt it's usually smaller, and in an alloy it also counts how the atoms share the space.", "Our own script averages the atoms' charges, and gives any maximum of the density on a bond between two like atoms of a non-metal or metalloid to those atoms.", "Electrons between the atoms, as in an electride, count as an atom's unless the density has a maximum there.", "The values leave out spin–orbit coupling.", "The remaining notes are on the crystal's structure and ground state.", "r²SCAN puts grey tin, the reference for Sn, about 0.1 eV per atom too far below white tin, the metal (against the real difference in Mehl et al., arXiv:2010.07168). So a metal's formation energy can be about 0.1 eV too high for each Sn atom, as our fit to measured intermetallics also finds, with a wide scatter. That changes its energy above the hull only where elemental Sn is a competing phase."], "caution": "The crystal's structure or ground state is in some doubt; see the notes after the results.", "structure": {"cell": {"a": 3.053, "c": 12.47}, "sites": [["V", "2g", 0, 0, 0.3463], ["V", "2h", "1/3", "2/3", 0.1806], ["Sn", "1a", 0, 0, 0], ["Ge", "1d", "1/3", "2/3", 0.5], ["C", "2i", "2/3", "1/3", 0.2618]], "relaxed_in": "r²SCAN", "starting_structure": "a calculated one from the Open Quantum Materials Database"}, "values": {"mean_charges_e": {"V": 1.26, "Sn": -0.61, "Ge": -0.8, "C": -1.81}, "charges_of_unlike_sites_e": {"V1": 1.28, "V2": 1.23}, "mean_basin_volumes_Å3": {"V": 9.3, "Sn": 22.4, "Ge": 18.6, "C": 11.2}}, "ground_state": {"method": "r²SCAN", "program": "our DFT code", "energy_above_hull_meV_per_atom": 57, "magnetic_order": "ferromagnetic", "kind_of_order_is_decided_in_this_method": false}, "notes_on_the_results": {"notes": ["The remaining notes are on the crystal's structure and ground state.", "The magnetic order is undecided, since the lowest states are too close to rank with confidence. DFT often gives a metal weak moments that the real one lacks, so this one's may not be real."]}, "run_times": {"this_property": ["Our DFT code, r²SCAN single point with Bader charges (8 atoms, 1,024 k-points, spin-polarised): 1.7 min on 4 vCPUs (AMD EPYC)."]}}